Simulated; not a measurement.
{"formula": "ScWN3", "space_group": "R3c", "property": "point defect", "of": {"defect": "Nb on W's site"}, "method": {"name": "DD-RSH-CAM supercell at one k-point, with the atoms held where r²SCAN left them after a search in PBEsol, and corrected for its size", "program": "VASP 6.6.1, with our DFT code for the band gap and the permittivities, and pydefect 0.10.1 for the correction", "known_error": "Four deep acceptors' levels were 0.4 to 1.2 eV deeper than measured."}, "notes": ["Charges from +3 to −1 were calculated, in a supercell of 80 atoms whose images lie 10.6 Å apart. There, at one mean-value k-point, away from Γ, VASP relaxed 16 defect structures with PBEsol, and then, with r²SCAN, the best at each charge that the defect held. A relaxation stops, often at its first step in the second functional, once it is predicted to gain under 4 meV more in the first or 8 meV in the second, and that gain is counted. One that runs out of steps may have up to 50 meV left. The size correction (after Kumagai and Oba) uses a static permittivity of 23 to 90 by axis.", "Where Nb has a partly filled d or f shell, its levels are less sure, since its structures and spins come from semilocal functionals, and a hybrid too can misplace such a shell.", "This Nb has no valence electron left to give once the defect's charge is −1, so at +3 the further holes are on the host's atoms. Only the nearest neighbours are listed, so longer bonds may be left out.", "The remaining notes are on the crystal's structure and ground state.", "The gap in r²SCAN is typically 20 to 30% too narrow, by our tests.", "With spin–orbit coupling a gap in r²SCAN is usually too narrow, so it needn't be nearer the real one than the gap without."], "caution": "Some of these results are doubtful; see the notes after them.", "structure": {"cell": {"a": 5.318, "c": 14.16}, "sites": [["Sc", "6a", 0, 0, 0], ["W", "6a", 0, 0, 0.2207], ["N", "18b", 0.0545, 0.3402, 0.2782]], "relaxed_in": "r²SCAN", "starting_structure": "a calculated one from the Alexandria database"}, "values": {"host_band_gap_eV": 2.39, "stable_charges": [3, -1], "transition_levels": [{"charges": "+3/-1", "above_valence_band_eV": 1.01, "below_conduction_band_eV": 1.37}]}, "ground_state": {"method": "r²SCAN", "program": "our DFT code", "energy_above_hull_meV_per_atom": 49, "magnetic_order": "none"}, "notes_on_the_results": {"notes": ["VASP then ran DD-RSH-CAM on four of the defect's structures and on the perfect cell, with the atoms held. Those are the states that were stable in r²SCAN or might become so, with any other spin that lay lowest in PBEsol but that neither of the two could hold, and the hybrid hasn't tested any other charge. The valence-band top is the perfect cell's highest level, moved by r²SCAN's step from its k-point to the true top, and the gap of 2.4 eV is DD-RSH-CAM's by our DFT code. These values leave out spin–orbit coupling, which narrows the ground state's gap by 0.11 eV. DD-RSH-CAM's share of exact exchange falls from 100% at short range to 9% at long range, which is the inverse of the crystal's electronic permittivity, and is half way between at 0.3 Å. Where a band edge is made of d levels whose shell isn't full, DD-RSH-CAM's gap can be far too wide: by 1 to 3 eV in the monoxides from MnO to NiO (Liu et al., 2020, J. Phys.: Condens. Matter 32, 015502). In our tests it is 0.7 eV too wide in TiO₂, whose shell is empty, and in LiCoO₂, whose cobalt has no moment, it is 6.5 eV where HSE06 gives 4.2.", "As the Fermi level rises through the gap, the defect's charge goes from +3 to −1. (+3/−1) lies 1.01 eV above the valence-band top and 1.37 eV below the conduction-band bottom. It takes more than one electron at once (negative U), and there the charge +2 lies 0.38 eV higher, +1 lies 1.12 eV higher and 0 lies 1.01 eV higher by a hydrogen-like estimate.", "Counting from the valence-band top, the study from r²SCAN's energies, in HSE06's gap of 2.4 eV, has (+3/−1) at 0.95 eV. That puts (+3/−1) 1.49 eV below HSE06's conduction-band bottom.", "At a charge of −1, it has 6 N at 1.95 to 2.28 Å, where W had 6 N at 1.87 to 2.24 Å. At a charge of +3, it has 6 N at 1.91 to 2.31 Å, where W had 6 N at 1.87 to 2.24 Å, and lies 0.6 Å off the site, and one N atom has moved 1.3 Å off its site, and two N have formed a bond of 1.27 Å.", "At a charge of +3, DD-RSH-CAM leaves a force of 1.8 eV/Å, net of any in the perfect cell, on an atom, so that state might gain up to some tenths of an eV by relaxing."]}, "run_times": {"this_property": ["Our DFT code, r²SCAN DFPT permittivity and Born charges with their ground state (10 atoms, 5×5×5 k-mesh, further k-points of its own for the field's response): 36 s on 4 vCPUs (AMD EPYC 7R13).", "Our DFT code, RPA@r²SCAN dielectric matrix at one q-point with its ground state (10 atoms, 4 k-points, 1,038 empty bands, 150 eV screening cutoff): 18 s on 16 vCPUs (AMD EPYC).", "Our DFT code, DD-RSH-CAM single point (10 atoms, 108 k-points): 26 s on 16 vCPUs (AMD EPYC).", "Our DFT code, DD-RSH-CAM's screened stand-in single point with band energies (10 atoms, 108 k-points, bands at 4 k-points): 56 s on 16 vCPUs (AMD EPYC).", "Our DFT code, r²SCAN single point (10 atoms, 108 k-points): 9 s on 4 vCPUs (AMD EPYC).", "Our DFT code, HSE06 single point with band energies (10 atoms, 108 k-points, bands at 4 k-points): 41 s on 16 vCPUs (AMD EPYC).", "Our DFT code, r²SCAN single point with band energies (10 atoms, 196 k-points, bands at 4 k-points): 10 s on 4 vCPUs (AMD EPYC).", "Our DFT code, r²SCAN DFPT Γ-point phonons, permittivity and Born charges with their ground state (10 atoms, 5×5×5 k-mesh, further k-points of its own for the field's response): 23 s on 16 vCPUs (AMD EPYC).", "pydefect, finite-size charge corrections, 23 runs: 2 to 4 s each on 4 vCPUs, summing to 54 s.", "Its runs, timed or not, include those on the perfect crystal, and the semilocal search for the defect's structures."]}}